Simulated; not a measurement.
{"formula": "ZrTiAs", "space_group": "I4/mmm", "property": "surface energy and work function", "of": {"face": "(1 0 1)", "terminations": ["Zr, with Ti at 0.66 Å beneath it as cut", "As, with Ti at 0.47 Å beneath it as cut"]}, "method": {"name": "r²SCAN on a slab", "program": "dft", "known_error": "In our r²SCAN tests, work functions were 0.2 eV too low on average and up to 0.7 (37 faces of 16 crystals), and five elements' mean surface energies within 21% of measurement; compounds' are untested."}, "notes": ["The surface stress is rough: in our test on one face of a metal, it went from 0.8 to 1.9 N/m with the mesh and the thickness.", "The cut breaks 17.2 Zr–As (2.77 to 2.85 Å), 13.8 Zr–Zr (3.40 to 3.78 Å), 6.9 Ti–As (2.69 Å), 6.9 Ti–Ti (2.67 Å) and 6.9 Zr–Ti (3.27 Å) bonds per nm², for the two new faces together.", "The slab's two sides differ, so its energy and stress are their means, and any pair of numbers is in the order of the terminations.", "The slab is bare and stoichiometric. A learned potential (PET-OMat) chose its cut and starting positions, from which r²SCAN relaxed it, with its middle held. A reconstruction may have been missed, and no other thickness was tried."], "structure": {"cell": {"a": 3.778, "c": 14.875}, "sites": [["Zr", "4e", 0, 0, 0.1791], ["Ti", "4c", 0, 0.5, 0], ["As", "4e", 0, 0, 0.3709]], "relaxed_in": "r²SCAN", "starting_structure": "a measured one from the Crystallography Open Database", "slab": {"atoms": 24, "thickness_A": 14.6, "surface_cell": {"a": 3.78, "b": 7.9, "gamma": 103.8}}}, "values": {"mean_surface_energy_J_per_m2": 2.06, "work_function_eV": [3.64, 4.23], "mean_tensile_surface_stress_averaged_over_directions_N_per_m": 2.8, "outer_atoms_move_out_from_slab_middle_A": [{"Zr": -0.15}, {"As": -0.06}]}, "ground_state": {"method": "r²SCAN", "program": "dft", "energy_above_hull_meV_per_atom": 0, "magnetic_order": "none"}, "notes_on_the_results": {"notes": ["Another cut of this face gives 2.12 J/m², as the mean of its two sides.", "Another cut of this face gives 2.16 J/m²."]}, "run_times": {"this_property": ["The learned potential PET-OMat, first guess at the structure, which DFT may not use (6 atoms): 7 s on 4 vCPUs (Intel Xeon).", "The learned potential PET-OMat, screening and relaxations of candidate slabs, 3 runs (at most 112 atoms): from 38 s (1 face) to 2.3 min (12 faces) on 16 vCPUs (AMD EPYC), summing to 3.6 min.", "r²SCAN relaxation in a fixed cell, 6 runs (cell with vacuum): from 9 s (12 atoms, 100 k-points, 4 steps) to 2.5 min (48 atoms, 30 k-points, 5 steps) on 16 vCPUs, summing to 8.8 min.", "r²SCAN single point, 4 runs: from 37 s (12 atoms, 225 k-points, cell with vacuum) to 2.7 min (6 atoms, 1,980 k-points) on 4 vCPUs (AMD EPYC), summing to 5.3 min.", "r²SCAN single point, 7 runs: from 27 s (12 atoms, 1,080 k-points) to 2.7 min (48 atoms, 60 k-points, cell with vacuum) on 16 vCPUs (AMD EPYC), summing to 11 min.", "Together these used 6.6 vCPU-hours.", "These runs were for 6 cuts of its faces together."]}}